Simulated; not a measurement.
{"formula": "Ac2FeNpO8", "space_group": "P-1", "property": "band gap", "method": {"name": "HSE06, without phonons or spin–orbit coupling, but for the values that name the coupling", "program": "dft", "known_error": "In our tests on 44 magnetic insulators of 3d metals, HSE06 missed the measured gap, mostly an edge of absorption, by 0.7 eV on average, and was usually too wide."}, "notes": ["The least direct gap is taken within one spin.", "HSE06's band edges were sought on its k-mesh, at points where the ground state's bands lie at or near their edges, and where its own levels pointed to a narrower gap. So a place that symmetry doesn't fix is usually taken from those bands, and is only rough.", "That is with the moments along c, and is only an estimate, since a magnet's band edges may be other states in the two methods.", "Coordinates of k are in the reciprocal axes of the conventional cell.", "The remaining notes are on the crystal's structure and ground state.", "r²SCAN+U can choose the wrong magnetic order, or give one to a crystal that really has none."], "caution": "The crystal's structure or ground state is in some doubt; see the notes after the results.", "values": {"band_gap_eV": 2.24, "gap_type": "between opposite spins", "valence_top_at": "near k = (0.23, 0.08, 0.03)", "conduction_bottom_at": "zone-boundary point k = (0.5, 0.5, 0.5)", "least_direct_gap_eV": 2.29, "least_direct_gap_at": "zone-boundary point k = (0.5, 0, 0)", "band_gap_with_spin_orbit_eV": 2.13, "sizes_of_the_largest_moments_within_atomic_spheres_μB": {"Fe": 2.55}}, "structure": {"cell": {"a": 4.51, "b": 5.42, "c": 7.759, "alpha": 77.99, "beta": 83.21, "gamma": 80.27}, "sites": [["Fe", "1a", 0, 0, 0], ["Ac", "2i", 0.4428, 0.4256, 0.7719], ["Np", "1b", 0, 0, 0.5], ["O", "2i", 0.0118, 0.1533, 0.7563], ["O", "2i", 0.1049, 0.2878, 0.3366], ["O", "2i", 0.3029, 0.7482, 0.9581], ["O", "2i", 0.3948, 0.7871, 0.4928]], "relaxed_in": "r²SCAN+U (U = 2.5 eV on Fe)", "starting_structure": "a calculated one from the Alexandria database"}, "ground_state": {"method": "r²SCAN+U", "program": "dft", "energy_above_hull_meV_per_atom": 112, "band_gap_eV": 0.94, "band_gap_with_spin_orbit_eV": 0.84, "magnetic_order": "ferromagnetic", "kind_of_order_is_decided_in_this_method": false}, "notes_on_the_results": {"notes": ["The valence top is in the minority spin, and the conduction bottom in the other.", "The gap with spin–orbit coupling is HSE06's, less the 0.11 eV that the coupling takes from the gap in r²SCAN+U on this structure.", "The remaining notes are on the crystal's structure and ground state.", "The magnetic order is undecided, since the lowest states are too close to rank with confidence."]}, "run_times": {"this_property": ["HSE06 single point with band energies (12 atoms, 60 k-points, bands at 12 k-points, spin-polarised): 12 min on 32 vCPUs (Intel Xeon)."]}}